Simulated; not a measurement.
{"formula": "OsBr6Cl2", "space_group": "P2_1/c", "property": "magnetic ordering temperature, exchange couplings and magnons", "method": {"name": "r²SCAN+rVV10 fit to collinear orders' energies, with a classical Monte Carlo", "program": "The DFT code and UppASD 6.0.2", "known_error": "On insulators in our tests, it came within a quarter of the measured ordering temperature for 8 of 17, and was mostly too high."}, "notes": ["The couplings are from the energies of collinear orders, with the relaxed crystal held. 13 runs were made, in cells of up to 36 atoms. The k-meshes have 18 to 36 points.", "The Curie–Weiss temperature is much rougher than an ordering temperature, and can have the wrong sign where couplings compete.", "With the same couplings, quantum spins S would have mean-field and Curie–Weiss temperatures (S + 1)/S times as large as these classical ones.", "The values leave out spin–orbit coupling.", "The remaining notes are on the crystal's structure and ground state.", "Without a U, the gap in r²SCAN+rVV10 of a compound with moments on an open d shell can be several times too narrow.", "The magnetic orders were compared without spin–orbit coupling, which is strong on Os, and can change which is lowest.", "r²SCAN+rVV10 can choose the wrong magnetic order, or give one to a crystal that really has none."], "caution": "Some of these results are doubtful; see the notes after them.", "values": {"neel_temperature_K": null}, "structure": {"cell": {"a": 7.094, "b": 7.183, "c": 10.58, "beta": 107.14}, "sites": [["Os", "2a", 0, 0, 0], ["Br", "4e", 0.1884, 0.2002, 0.534], ["Br", "4e", 0.3029, 0.6869, 0.5094], ["Br", "4e", 0.4466, 0.1907, 0.7594], ["Cl", "4e", 0.0493, 0.533, 0.7208]], "relaxed_in": "r²SCAN+rVV10", "starting_structure": "a calculated one from the Alexandria database"}, "ground_state": {"method": "r²SCAN+rVV10", "program": "dft", "energy_above_hull_meV_per_atom": 27, "magnetic_order": "antiferromagnetic"}, "notes_on_the_results": {"notes": ["The fit is too poor for any of the figures below to be given as a value. Such a misfit comes from couplings of more than two spins, from orbitals that are filled differently in different orders, or from longer couplings than could be fitted.", "They are fitted to E = −Σ J e·e over pairs of unit vectors, so a positive J favours parallel spins. There are 4 couplings, out to 8.3 Å, which take in those of longer bonds. Of the couplings, 2 are too small to tell from none, and taken as none. The fit misses the energies by 1.2 meV per spin, where those energies span 16 meV per spin. The spins are Os 2.0 μB, by the orders' net moments.", "The chief couplings in meV, each with the first atom's number of such neighbours and how their spins lie: Os–Os −1.98 (4 at 6.39 Å, opposed), +1.95 (4 at 8.31 Å, parallel).", "All of one atom's couplings add up to: Os +15.7 meV. In such a sum each counts as positive where it favours this order. In the model, parallel spins lie 7.9 meV per spin above this order, with the structure held.", "In the model this order is stable against every small turn, so no spiral, canting or other order lies lower.", "In a classical Monte Carlo (UppASD) it orders at 47 K, against 61 K in mean field. The Curie–Weiss temperature is −0.51 K for these classical spins.", "Magnons, by UppASD's linear spin-wave theory without anisotropy: their band is 23 meV wide, and long waves travel at 9.6 km/s in the fastest direction and 5.4 in the slowest.", "The remaining notes are on the crystal's structure and ground state.", "The ground state's band edges weren't searched for again with spin–orbit coupling, so its gap with that may be too wide."]}, "run_times": {"this_property": ["r²SCAN+rVV10 single point, 13 runs (spin-polarised): from 21 s (36 atoms, 18 k-points) to 44 s (36 atoms, 24 k-points) on 16 vCPUs, summing to 6.2 min.", "UppASD, classical Heisenberg Monte Carlo temperature scan with the model's ground state and spin waves (4 spins and 16 couplings per cell, supercells of some thousands of spins): 26 s on 16 vCPUs (AMD EPYC).", "Together these used 1.8 vCPU-hours."]}}